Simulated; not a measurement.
{"formula": "CsPaV2O8", "space_group": "P-3m1", "property": "refractive index and optical absorption", "method": {"name": "r²SCAN by independent particles, moved to HSE06's gap, without excitons, local fields, phonons or spin–orbit coupling", "program": "dft", "known_error": "In our tests on 54 crystals with direct gaps over 1.2 eV, it missed the refractive index measured below the gap by 3% on average, while Abbe numbers were about a quarter too high, and absorption near the edge was often only half the measured."}, "notes": ["If p, d or f levels of Pa form a band edge, spin–orbit coupling mixes them, which can brighten a weak or forbidden transition, though not one that parity forbids. r²SCAN misplaces the f levels of Pa, so the transitions from or to them are unreliable.", "The onsets share the error of HSE06's gap. In our three tests on gaps that end in an empty f level, HSE06 without spin–orbit coupling lay 0 to 1.1 eV above the measured optical gap.", "The remaining notes are on the crystal's structure and ground state.", "Few compounds of Pa have been made, so a missing competing phase is likelier than usual.", "Where empty 5f levels set the gap, that in r²SCAN can be far narrower than a hybrid functional's, and we haven't tested it against measurement."], "caution": "Some of these results are doubtful; see the notes after them.", "values": {"refractive_index_at_long_wavelengths": 1.84, "electronic_permittivity": 3.39, "refractive_index_at_589_nm": 1.89, "refractive_index_at_589_nm_by_polarisation": {"across c": 1.87, "along c": 1.93}, "birefringence_at_long_wavelengths": 0.061, "birefringence_at_589_nm": 0.059, "abbe_number": 23, "onset_of_direct_absorption_at_1_per_μm_eV": 4.8, "onset_above_band_gap_eV": 0.06, "onset_of_direct_absorption_at_10_per_μm_eV": 4.85, "direct_absorption_at_589_nm_per_μm": 0, "efficiency_of_an_ideal_solar_cell_0.5_μm_thick_by_direct_absorption_percent": 0.0}, "structure": {"cell": {"a": 5.853, "c": 8.305}, "sites": [["Cs", "1a", 0, 0, 0], ["Pa", "1b", 0, 0, 0.5], ["V", "2d", "1/3", "2/3", 0.2751], ["O", "2d", "1/3", "2/3", 0.0811], ["O", "6i", 0.1704, 0.8296, 0.3439]], "relaxed_in": "r²SCAN", "starting_structure": "a calculated one from the Alexandria database"}, "ground_state": {"method": "r²SCAN", "program": "dft", "energy_above_hull_meV_per_atom": 0, "magnetic_order": "none"}, "notes_on_the_results": {"notes": ["Every transition is moved up by 1.22 eV, which makes the least direct gap 4.80 eV, as in HSE06. The band gap in HSE06 is 4.74 eV, and without phonons nothing is absorbed between the two.", "The transition across r²SCAN's least direct gap, at A, is weak: its Kane energy 2|p|²/m is 0.40 eV, as a mean over polarisations (0.52 across c and 0.17 along c). Several states lie at each end, and the Kane energy is summed over those at one end. The first transition at that point whose mean Kane energy is 1 eV or more lies 0.03 eV higher. But absorption is strong just above that gap, so the transition across the least direct gap doesn't describe the edge.", "The polarisations' onsets lie close together: their spread, from where one reaches 1 per μm to where all do, is 0.02 eV.", "Up to 12 eV, the mean ε₂, smoothed by 0.1 eV, has peaks of 4.4 at 5.5 eV, 4.2 at 6.0 eV, 4.6 at 8.4 eV and 2.5 at 10.2 eV.", "Spin–orbit coupling, which is left out, narrows the least direct gap by 0.08 eV, and may move the onsets by as much."]}, "run_times": {"this_property": ["HSE06 single point with band energies (12 atoms, 36 k-points, bands at 4 k-points): 53 s on 16 vCPUs (Intel Xeon).", "r²SCAN single point with independent-particle optics (12 atoms, 100 k-points, 118 bands, k·p interpolation between the k-points): 41 s on 4 vCPUs (Intel Xeon).", "r²SCAN single point with independent-particle optics (12 atoms, 100 k-points, 1 k-point for the optics, 48 empty bands): 17 s on 4 vCPUs (Intel Xeon).", "Together these used 18 vCPU-minutes."]}}